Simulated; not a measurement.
{"formula": "NaNdTe2", "space_group": "R-3m", "property": "band gap", "method": {"name": "HSE06, without phonons or spin–orbit coupling, but for the values that name the coupling", "program": "our DFT code", "known_error": "In our tests on six semiconductors with 4f electrons in the core, HSE06's gap was narrower than the measured one, mostly an edge of absorption, by 0.35 eV on average and by up to 0.6."}, "notes": ["Real 4f levels can lie within the gap, and absorb light below it.", "Coordinates of k are in the reciprocal axes of the conventional cell.", "The remaining notes are on the crystal's structure and ground state.", "Nd is calculated as trivalent, with its 4f electrons held in the core, so their moment and levels are left out. Its PAW file is pslibrary's, regenerated with an added f projector that was set by agreement with VASP.", "The ground state's values with spin–orbit coupling are our DFT code's without it, plus the changes that VASP finds in r²SCAN, since our DFT code can't add it with our PAW files that hold 4f electrons in the core."], "caution": "The crystal's structure or ground state is in some doubt; see the notes after the results.", "structure": {"cell": {"a": 4.516, "c": 22.313}, "sites": [["Na", "3a", 0, 0, 0], ["Nd", "3b", 0, 0, 0.5], ["Te", "6c", 0, 0, 0.2477]], "relaxed_in": "r²SCAN+rVV10", "starting_structure": "a calculated one from the Open Quantum Materials Database"}, "values": {"band_gap_eV": 1.71, "gap_type": "indirect", "valence_top_at": "Γ", "conduction_bottom_at": "zone-boundary point k = (0, 0.5, 1)", "least_direct_gap_eV": 2.74, "least_direct_gap_at": "zone-boundary point k = (0, 0.5, 1)", "band_gap_with_spin_orbit_eV": 1.42, "least_direct_gap_with_spin_orbit_eV": 2.49}, "ground_state": {"method": "r²SCAN+rVV10", "program": "our DFT code", "energy_above_hull_meV_per_atom": 0, "band_gap_eV": 1.37, "band_gap_with_spin_orbit_eV": 1.08, "magnetic_order_without_4f_moments": "none"}, "notes_on_the_results": {"notes": ["The gap with spin–orbit coupling is HSE06's, less the 0.29 eV that the coupling takes from the gap in VASP's r²SCAN on this structure. That is only an estimate, and may be too wide, since VASP's band edges weren't searched for. The least direct gap with it is estimated in the same way. The coupling can't be added in our DFT code, since our PAW files with 4f electrons in the core are only scalar-relativistic.", "The remaining notes are on the crystal's structure and ground state.", "The ground state's band edges weren't searched for again with spin–orbit coupling, so its gap with that may be too wide."]}, "run_times": {"this_property": ["Our DFT code, HSE06 single point with band energies (4 atoms, 108 k-points, bands at 2 k-points): 28 s on 16 vCPUs (Intel Xeon)."]}}